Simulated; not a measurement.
{"material": "amorphous Al₄₄Hf₂₅Y₁₇Ti₁₄ oxide", "family": "amorphous high-κ oxides", "design": {"base": "Al", "second": "Hf", "second_percent": 25, "third": "Ti", "third_percent": 14, "fourth": "Y", "fourth_percent": 17, "nitrogen": 0}, "nominal_atomic_percent": {"Al": 16.33, "Hf": 9.28, "O": 62.89, "Ti": 5.19, "Y": 6.31}, "method": "One cell of this glass, which learned potentials quenched from the melt and DFT then relaxed. One cell's values scatter about the glass's. Springs kept the hot anions from pairing. So fast a quench leaves more disorder than a real glass has, and the composition may really crystallise or unmix. VASP then calculated the cells in r²SCAN+rVV10 at one k-point, without spin. A cell counts as relaxed if no force is over 0.15 eV/Å. A learned potential proposes how the ions follow a strain or a field, and directions in which it slides are pinned. That can leave one cell's modulus a fifth too high. The moduli are Voigt's averages, an upper bound. Neighbours are counted within 1.32 times the cation's usual distance to its three nearest anions, and their means are over the cations. The mean bond length averages each kind of bond's median. The formation energy is from the elements' crystals and molecules, whose runs had their own cutoff and k-meshes, with no correction. The electrons' responses are plain r²SCAN's. The spectrum is of independent electrons on a finer mesh, with the empty bands raised by HSE06's shift. Tauc's line is fitted where α is 30,000 to 200,000 per cm, and no gap is given where it ends well below the cells' lowest transitions. The index is at 633 nm, from ε∞ in a finite field, with that spectrum's dispersion.", "check_against_measurements": {"summary": "Against measurements on dense films and bulk glasses of oxides and oxynitrides, this method's mean error, and its root-mean-square error in a change, were: density 1% low and 5% (45 cases); Young's modulus 18% low and 21% (29 cases); index 1% high and 3% (34 cases); dielectric constant κ 3% low and 37% (76 cases); Tauc gap 13% low and 23% (31 cases, and 1 with no value). Over amorphous materials of all sorts, they were 1% high and 2% for 50 bond lengths, and 1% high and 13% for 53 coordination numbers. No formation energy or thermal conductivity was compared.", "properties": {"density": {"bar": "met", "least_change_taken_as_resolved": "12%"}, "Young's modulus": {"bar": "missed, with an error in a change of 21% (23% among films), against a bar of 11% and 64% for predicting no change", "least_change_taken_as_resolved": "26%"}, "refractive index": {"bar": "missed, with an error in a change of 4.1% among films, against a bar of 3.5% and 19% for predicting no change", "least_change_taken_as_resolved": "7%"}, "dielectric constant κ": {"bar": "missed, with an error in a change of 37% (45% among films), against a bar of 15% and 90% for predicting no change", "least_change_taken_as_resolved": "57%"}, "Tauc gap": {"bar": "missed, with an error in a change of 23%, against a bar of 9% and 39% for predicting no change", "least_change_taken_as_resolved": "26%"}, "mean bond length": {"bar": "missed, with an error in a change of 2.7% among films, against a bar of 2% and 22% for predicting no change", "least_change_taken_as_resolved": "4%"}, "mean coordination number": {"bar": "missed, with an error in a change of 13% (15% among films), against a bar of 10% and 69% for predicting no change", "least_change_taken_as_resolved": "17%"}}}, "atoms_in_the_cell": {"Al": 15, "Hf": 9, "O": 61, "Ti": 5, "Y": 7}, "density_g_per_cm3": 5.39, "youngs_modulus_gpa": 121.46, "mean_coordination": 5.417, "mean_bond_length_angstrom": 2.01, "formation_energy_ev_per_atom": -3.491, "bulk_modulus_gpa": 122.955, "shear_modulus_gpa": 45.478, "failures": [], "structure_from_the_learned_potential": {"cubic_cell_side_angstrom": 10.603, "positions_angstrom": {"Al": [[6.37, 6.417, 5.928], [10.007, 6.394, 9.109], [2.485, 10.054, 9.456], [1.659, 8.399, 7.642], [5.936, 7.207, 0.049], [5.195, 3.632, 2.518], [0.523, 4.058, 4.06], [4.312, 4.682, 7.797], [0.58, 7.553, 2.809], [9.261, 3.028, 5.578], [5.108, 8.018, 7.893], [8.413, 6.086, 4.126], [3.131, 4.83, 4.637], [2.619, 2.386, 2.496], [7.394, 5.624, 8.342]], "Hf": [[7.718, 9.274, 6.17], [2.73, 9.608, 1.716], [3.322, 8.197, 4.977], [4.179, 0.32, 7.006], [1.51, 2.965, 6.71], [10.501, 1.121, 0.757], [8.382, 0.595, 3.561], [9.569, 9.407, 8.702], [6.065, 3.344, 5.679]], "O": [[10.215, 2.859, 7.168], [1.955, 6.912, 1.742], [3.483, 0.791, 8.939], [8.247, 10.531, 7.743], [4.094, 4.296, 5.976], [5.143, 1.945, 6.748], [4.807, 3.865, 9.437], [1.514, 8.985, 3.336], [8.22, 5.759, 2.373], [2.639, 6.457, 4.16], [3.312, 8.948, 7.879], [5.744, 9.598, 7.108], [9.192, 0.229, 10.143], [1.901, 4.639, 0.046], [6.65, 3.757, 1.539], [0.955, 9.768, 8.514], [4.522, 6.475, 0.826], [5.493, 8.519, 9.603], [9.911, 7.981, 1.662], [9.129, 5.719, 7.785], [7.048, 0.341, 2.139], [9.891, 5.541, 0.025], [7.708, 3.888, 9.019], [6.658, 1.726, 9.954], [9.09, 2.767, 1.015], [9.118, 7.79, 9.739], [4.02, 2.791, 1.5], [6.119, 4.913, 7.193], [9.527, 8.372, 7.006], [3.843, 10.113, 5.124], [10.158, 6.878, 4.046], [10.178, 0.471, 2.608], [8.342, 2.621, 3.781], [6.848, 10.397, 4.704], [2.657, 3.781, 8.107], [4.126, 6.388, 8.35], [4.806, 7.295, 5.884], [6.976, 5.951, 10.067], [0.207, 2.422, 4.776], [5.412, 2.532, 3.884], [1.52, 8.204, 5.951], [6.868, 5.115, 4.743], [4.42, 5.048, 3.224], [2.718, 8.661, 10.512], [7.11, 8.116, 1.055], [7.783, 2.592, 6.388], [1.32, 2.529, 1.38], [9.376, 10.285, 5.082], [6.808, 7.246, 7.525], [2.174, 1.133, 6.354], [9.478, 4.701, 4.925], [4.091, 8.313, 3.004], [0.989, 6.935, 8.44], [2.264, 3.633, 3.64], [7.689, 7.432, 5.091], [1.395, 4.728, 5.605], [10.406, 4.343, 2.452], [4.521, 10.353, 1.34], [1.688, 0.226, 0.333], [0.187, 2.625, 9.813], [2.671, 0.733, 3.037]], "Ti": [[0.287, 4.016, 0.53], [8.615, 7.051, 0.949], [8.489, 3.796, 2.331], [3.64, 6.602, 2.449], [6.424, 3.49, 10.211]], "Y": [[5.134, 0.345, 3.422], [8.644, 2.024, 8.539], [10.499, 6.498, 6.135], [6.383, 10.276, 0.188], [2.738, 6.535, 10.021], [0.928, 0.174, 4.605], [2.934, 2.687, 10.055]]}}, "structure_relaxed_by_dft": {"cubic_cell_side_angstrom": 10.584, "positions_angstrom": {"Al": [[6.349, 6.4, 5.905], [9.989, 6.38, 9.097], [2.484, 10.031, 9.441], [1.653, 8.389, 7.627], [5.93, 7.202, 0.053], [5.188, 3.623, 2.512], [0.513, 4.063, 4.059], [4.304, 4.672, 7.774], [0.593, 7.528, 2.802], [9.241, 3.022, 5.578], [5.091, 8.008, 7.869], [8.397, 6.065, 4.116], [3.116, 4.826, 4.632], [2.604, 2.383, 2.494], [7.376, 5.619, 8.325]], "Hf": [[7.685, 9.254, 6.176], [2.743, 9.601, 1.712], [3.301, 8.193, 4.94], [4.154, 0.33, 6.995], [1.498, 2.968, 6.696], [10.48, 1.11, 0.76], [8.384, 0.588, 3.57], [9.551, 9.397, 8.692], [6.051, 3.336, 5.662]], "O": [[10.187, 2.871, 7.168], [1.949, 6.877, 1.734], [3.478, 0.791, 8.925], [8.203, 10.505, 7.743], [4.088, 4.287, 5.96], [5.129, 1.957, 6.761], [4.799, 3.87, 9.41], [1.538, 8.95, 3.341], [8.209, 5.744, 2.361], [2.619, 6.446, 4.141], [3.304, 8.939, 7.88], [5.722, 9.581, 7.079], [9.151, 0.219, 10.14], [1.903, 4.629, 0.047], [6.641, 3.754, 1.539], [0.95, 9.754, 8.504], [4.52, 6.459, 0.816], [5.498, 8.51, 9.58], [9.911, 7.98, 1.659], [9.102, 5.716, 7.773], [7.064, 0.35, 2.131], [9.867, 5.53, 0.034], [7.69, 3.887, 8.999], [6.637, 1.735, 9.938], [9.073, 2.748, 1.007], [9.108, 7.777, 9.727], [4.003, 2.795, 1.499], [6.108, 4.902, 7.172], [9.504, 8.361, 7.002], [3.828, 10.105, 5.106], [10.143, 6.854, 4.027], [10.175, 0.457, 2.613], [8.329, 2.618, 3.781], [6.844, 10.356, 4.686], [2.651, 3.786, 8.089], [4.123, 6.385, 8.319], [4.789, 7.285, 5.851], [6.971, 5.949, 10.049], [0.205, 2.422, 4.779], [5.407, 2.518, 3.871], [1.51, 8.207, 5.935], [6.85, 5.099, 4.719], [4.406, 5.032, 3.223], [2.702, 8.639, 10.5], [7.104, 8.091, 1.074], [7.764, 2.569, 6.374], [1.296, 2.526, 1.391], [9.372, 10.282, 5.105], [6.789, 7.236, 7.497], [2.167, 1.13, 6.353], [9.455, 4.692, 4.926], [4.083, 8.299, 2.977], [0.987, 6.923, 8.428], [2.252, 3.618, 3.65], [7.684, 7.411, 5.078], [1.394, 4.738, 5.601], [10.38, 4.325, 2.453], [4.536, 10.33, 1.319], [1.692, 0.239, 0.327], [0.203, 2.611, 9.789], [2.67, 0.729, 3.019]], "Ti": [[0.294, 3.998, 0.524], [8.613, 7.036, 0.955], [8.474, 3.778, 2.323], [3.634, 6.578, 2.433], [6.41, 3.496, 10.193]], "Y": [[5.137, 0.327, 3.406], [8.612, 2.018, 8.521], [10.461, 6.507, 6.126], [6.419, 10.262, 0.177], [2.736, 6.516, 9.991], [0.938, 0.163, 4.61], [2.931, 2.675, 10.03]]}}, "run_times": ["melt and quench on the learned potential PET-MAD-S 1.6 (with VASP's single points, to correct its pressure), 6 runs (97 atoms): 4,482 to 5,100 s each on 4 vCPUs (Intel Xeon).", "r²SCAN+rVV10 relaxation in VASP, 6 runs (97 atoms): 305 to 588 s each on 16 vCPUs (AMD EPYC, Intel Xeon).", "r²SCAN response to a field in VASP, 4 runs (97 atoms): 930 to 1,749 s each on 16 vCPUs (AMD EPYC, Intel Xeon).", "r²SCAN+rVV10 force constants in VASP, 4 runs (97 atoms): 442 to 838 s each on 16 vCPUs (AMD EPYC, Intel Xeon).", "r²SCAN+rVV10 elastic constants in VASP, 6 runs (97 atoms): 875 to 2,171 s each on 16 vCPUs (AMD EPYC, Intel Xeon).", "HSE06 levels in VASP, 4 runs (97 atoms): 175 to 341 s each on 16 vCPUs (AMD EPYC, Intel Xeon).", "r²SCAN optical spectrum in VASP, 4 runs (97 atoms): 626 to 1,189 s each on 16 vCPUs (AMD EPYC)."]}